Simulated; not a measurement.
{"formula": "Ca3Pd2Zn", "space_group": "Pnma", "property": "Bader charges", "method": {"name": "r²SCAN, with Bader's analysis of the density", "program": "our DFT code", "known_error": "In our tests on over 100 crystals, our DFT code's and VASP's mean charges of an element differed by 0.01 e in the median, and by about 0.3 e at most, in perchlorates, where our DFT code's match a calculation with all the electrons."}, "notes": ["Sites are numbered by element in the order of the structure's list, and are given only where an element's atoms differ by 0.05 e or more.", "A Bader charge is not an oxidation state: in a salt it's usually smaller, and in an alloy it also counts how the atoms share the space.", "Our own script averages the atoms' charges, and gives any maximum of the density on a bond between two like atoms of a non-metal or metalloid to those atoms.", "Electrons between the atoms, as in an electride, count as an atom's unless the density has a maximum there."], "values": {"mean_charges_e": {"Ca": 1.32, "Pd": -1.78, "Zn": -0.4}, "charges_of_unlike_sites_e": {"Pd1": -1.92, "Pd2": -1.65}, "mean_basin_volumes_Å3": {"Ca": 15.9, "Pd": 38.5, "Zn": 22.1}}, "structure": {"cell": {"a": 11.714, "b": 4.287, "c": 11.693}, "sites": [["Ca", "4c", 0.0546, 0.25, 0.1205], ["Ca", "4c", 0.2009, 0.25, 0.8085], ["Ca", "4c", 0.3774, 0.25, 0.0625], ["Pd", "4c", 0.3054, 0.25, 0.4963], ["Pd", "4c", 0.4699, 0.25, 0.8141], ["Zn", "4c", 0.1285, 0.25, 0.3721]], "relaxed_in": "r²SCAN", "starting_structure": "a calculated one from the Alexandria database"}, "ground_state": {"method": "r²SCAN", "program": "our DFT code", "energy_above_hull_meV_per_atom": 33, "magnetic_order": "none"}, "run_times": {"this_property": ["Our DFT code, r²SCAN single point with Bader charges (24 atoms, 144 k-points): 60 s on 16 vCPUs (Intel Xeon)."]}}